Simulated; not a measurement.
{"formula": "ZnCO3", "space_group": "R-3c", "property": "point defect", "of": {"defect": "S on O's site"}, "method": {"name": "HSE06 supercell at one k-point, with the atoms held where r²SCAN left them after a search in PBEsol, and corrected for its size", "program": "VASP 6.6.1, with our DFT code for the band gap and the permittivities, and pydefect 0.10.1 for the correction", "known_error": "This sort of defect wasn't checked systematically, but donors' levels deeper than 0.1 eV were 0.3 eV from measured ones on average, and anion vacancies' 0.5 eV."}, "notes": ["Charges from +2 to −2 were calculated, in a supercell of 110 atoms whose images lie 10.3 Å apart. There, at one mean-value k-point, away from Γ, VASP relaxed 14 defect structures with PBEsol, and then, with r²SCAN, the best at each charge that the defect held. A relaxation stops, often at its first step in the second functional, once it is predicted to gain under 4 meV more in the first or 8 meV in the second, and that gain is counted. One that runs out of steps may have up to 50 meV left. The size correction (after Kumagai and Oba) uses a static permittivity of 8.9 to 10.1 by axis.", "An electron that might trap itself beside it wasn't sought. Only the nearest neighbours are listed, so longer bonds may be left out.", "The remaining notes are on the crystal's structure and ground state.", "The gap in r²SCAN is typically 20 to 30% too narrow, by our tests."], "caution": "Some of these results are doubtful; see the notes after them.", "values": {"host_band_gap_eV": 5.83, "stable_charges": null, "transition_levels": [{"charges": "+1/0", "above_valence_band_eV": 1.04, "below_conduction_band_eV": 4.78}, {"charges": "0/-1", "above_valence_band_eV": null, "below_conduction_band_eV": null}]}, "structure": {"cell": {"a": 4.65, "c": 14.959}, "sites": [["Zn", "6b", 0, 0, 0], ["C", "6a", 0, 0, 0.25], ["O", "18e", 0.2763, 0, 0.25]], "relaxed_in": "r²SCAN", "starting_structure": "a measured one from the Crystallography Open Database"}, "ground_state": {"method": "r²SCAN", "program": "our DFT code", "energy_above_hull_meV_per_atom": 0, "magnetic_order": "none"}, "notes_on_the_results": {"notes": ["VASP then ran HSE06 on four of the defect's structures and on the perfect cell, with the atoms held. Those are the states that were stable in r²SCAN or might become so, and the hybrid hasn't tested any other charge. The valence-band top is the perfect cell's highest level, moved by r²SCAN's step from its k-point to the true top, and the gap of 5.8 eV is HSE06's by our DFT code.", "The study in r²SCAN has these doubts. At a charge of −1, but for the move of the conduction-band bottom to HSE06's, electrons are bound hardly more deeply than in the perfect crystal, if at all, and may lie on the host. So that charge isn't counted. Whether a charge more negative than 0 is stable isn't known, since that turns on an energy that this method can't give. The hybrid ran only on its structures, so a level beside a charge of −1 isn't settled here either.", "As the Fermi level rises through the gap, the defect's charge seems to go from +1 to 0, then −1. (+1/0) lies 1.04 eV above the valence-band top and 4.78 eV below the conduction-band bottom. (0/−1) isn't settled, and came out 5.43 eV above the valence-band top and 0.39 eV below the conduction-band bottom.", "Counting from the valence-band top, the study from r²SCAN's energies, in the same gap, has (+1/0) at 1.25 eV; (0/−1) at 5.28 eV. Not all of that study's levels are settled.", "At a charge of 0, it has 1 C at 1.68 Å and 2 Zn at 2.23 to 2.26 Å, where O had 1 C at 1.29 Å and 2 Zn at 2.11 Å. At a charge of −1, with one unpaired electron and 59% of the atoms' spin on one C, it has 1 C at 1.67 Å and 2 Zn at 2.21 Å, where O had 1 C at 1.29 Å and 2 Zn at 2.11 Å. At a charge of +1, with one unpaired electron and 63% of the atoms' spin on one S, it has 1 C at 1.72 Å and 2 Zn at 2.31 Å, where O had 1 C at 1.29 Å and 2 Zn at 2.11 Å.", "At a charge of +1, HSE06 leaves a force of 0.9 eV/Å, net of any in the perfect cell, on an atom, so that state might gain up to some tenths of an eV by relaxing.", "HSE06 often makes so wide a gap too narrow, by a few tenths of an eV or, in the widest, by over 2 eV, so levels may lie further from one edge or both than is given, and one just inside the true gap may be missed.", "The remaining notes are on the crystal's structure and ground state.", "Learned potentials relaxed some other structures of this formula and put them higher, and DFT didn't calculate them, so one may still be lower."]}, "run_times": {"this_property": ["Our DFT code, r²SCAN single point (10 atoms, 100 k-points): 6 s on 4 vCPUs (AMD EPYC).", "Our DFT code, HSE06 single point with band energies (10 atoms, 4×4×4 k-mesh, bands at 2 k-points): 12 s on 16 vCPUs (AMD EPYC).", "Our DFT code, r²SCAN single point with band energies (10 atoms, 200 k-points, bands at 4 k-points): 6 s on 4 vCPUs (AMD EPYC).", "Our DFT code, r²SCAN DFPT Γ-point phonons, permittivity and Born charges with their ground state (10 atoms, 100 k-points, further k-points of its own for the field's response): 12 s on 16 vCPUs (AMD EPYC).", "pydefect, finite-size charge corrections, 18 runs: 2 to 3 s each on 4 vCPUs, summing to 41 s.", "Its runs, timed or not, include those on the perfect crystal, and the semilocal search for the defect's structures."]}}